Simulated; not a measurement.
{"formula": "Ca2LaAu2", "space_group": "P4/mbm", "property": "electric field gradients and quadrupole couplings", "method": {"name": "r²SCAN", "program": "dft", "known_error": "These runs use's own PAW data, which differ from the ground state's."}, "notes": ["The gradients are for atoms at rest. Vzz is the tensor's principal value of largest size. A coupling is the size of eQVzz/h, for the isotope's tabulated quadrupole moment Q (Stone, IAEA, INDC(NDS)-0833, 2021).", "Spin–orbit coupling is left out, which can move the gradients at and beside Au. In our tests it moved some heavy elements' by next to nothing, and Bi's in Bi₂Se₃ by over half."], "caution": "Some of these results are doubtful; see the notes after them.", "structure": {"cell": {"a": 7.916, "c": 4.464}, "sites": [["Ca", "4g", 0.1612, 0.6612, 0], ["La", "2b", 0, 0, 0.5], ["Au", "4h", 0.3691, 0.8691, 0.5]], "relaxed_in": "r²SCAN", "starting_structure": "a calculated one from the Alexandria database"}, "values": {"sites": {"Ca": {"Vzz_1e21_V_per_m2": 1.84, "asymmetry": 0.59, "isotope": "43Ca", "quadrupole_coupling_size_MHz": 1.82, "highest_NQR_line_MHz": 0.375}, "La": {"Vzz_1e21_V_per_m2": 5.45, "asymmetry": 0.0, "isotope": "139La", "quadrupole_coupling_size_MHz": 27.2, "highest_NQR_line_MHz": 5.82}, "Au": {"Vzz_1e21_V_per_m2": 16.3, "asymmetry": 0.53, "Vzz_axis": "at right angles to c", "isotope": "197Au", "quadrupole_coupling_size_MHz": 215, "highest_NQR_line_MHz": 112}}}, "ground_state": {"method": "r²SCAN", "program": "dft", "energy_above_hull_meV_per_atom": 50, "magnetic_order": "none"}, "notes_on_the_results": {"notes": ["By Löwdin's projections in the DFT code, Au's d orbitals hold 9.65 electrons, and dxy + dx²−y² − (dxz + dyz)/2 − dz² is +0.05, with z along the axis of Vzz. These counts move charge from anions to cations, so they compare only between sites with like neighbours, and to about 0.03 electron. A positive imbalance makes Vzz more positive, but uneven p orbitals, which aren't counted, often outweigh it.", "The gradient at Au is less sure than the known error says. Those of linear gold(I) were 11 to 38% too small, and those of square-planar gold(III) up to 1.9 mm/s off, most of all where the measured one is near zero.", "At Ca and La, a coarser mesh of k-points may change the gradient by up to a quarter, or by 0.04 × 10²¹ V/m² where it is small."]}, "run_times": {"this_property": ["r²SCAN single point with electric field gradients (10 atoms, 1,408 k-points): 3.0 min on 4 vCPUs (Intel Xeon).", "r²SCAN single point with electric field gradients on a coarser k-mesh as a check (10 atoms, 648 k-points): 78 s on 4 vCPUs (Intel Xeon).", "r²SCAN single point (10 atoms, 350 k-points): 35 s on 4 vCPUs (AMD EPYC).", "Together these used 20 vCPU-minutes."]}}